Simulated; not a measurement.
{"formula": "Fe2GeO4", "space_group": "Fd-3m", "property": "relaxed structure and ground state", "method": {"name": "r²SCAN+D3", "program": "dft", "in_general": "The crystal is relaxed with density functional theory in a plane-wave PAW code, using r²SCAN+D3, with spin. That is r²SCAN, a meta-GGA functional, with the D3(BJ) correction for dispersion forces. DFT starts from a learned potential's guess (PET-MAD or PET-OMat) where that lies near the starting structure, and from the starting structure too where the guess goes far. A few collinear magnetic orders are tried wherever a moment survives, and the relaxation keeps the starting symmetry unless such an order lowers it. All this is at 0 K, for perfectly ordered crystals, without zero-point energy, spin–orbit coupling or a Hubbard U. D3 adds an attraction between pairs of atoms, whose strength goes by their elements and their numbers of neighbours. It is used with Becke–Johnson damping and without its three-body term. D4 has one, but its pair terms differ too, since they depend on charges and have other fitted numbers. In the binding between layers, chains or molecules, that difference outweighed the triples in about half of 38 crystals that we compared. For some elements the pairs' strength can change abruptly with the number of neighbours, which put steps of up to 75 meV per atom in the energies of their measured crystals as we scaled the cells. Such steps turned up with Cr, Mn, Fe, Co, Ni, Ge, Mo, Tc, Ru, Pd, In, Sn, W, Re, Tl and Pb, though seldom with some of them.", "caveats": ["In our tests, without D3, r²SCAN made most magnetic metals' net moments too large, a few by over half. A weak moment can be several times too large, and even a large one may not be real.", "The ground state's runs didn't search the filling of the open d or f shell, so a state of lower energy, perhaps with a gap, may have been missed."]}, "notes": ["In our tests, without D3, r²SCAN made most magnetic metals' net moments too large, a few by over half. A weak moment can be several times too large, and even a large one may not be real.", "The dispersion term of r²SCAN+D3 can change abruptly with an atom's number of neighbours. As we scaled measured crystals' cells, this put steps of up to 43 meV per atom in the energies of some with Fe, and of up to 5 meV per atom in the energies of some with Ge. We didn't check this crystal or its elements' references for such a step. One could make its cell and energy wrong."], "caution": "Some of these results are doubtful; see the notes after them.", "values": {"volume_Å3_per_atom": 10.44, "density_g_per_cm3": 5.64, "formation_energy_eV_per_atom": -1.57, "band_gap_eV": 0.0, "magnetic_order": "ferromagnetic", "net_spin_moment_μB_per_formula_unit": 8.0, "largest_atomic_spin_moment_μB": 3.48}, "structure": {"origin_choice": 2, "cell": {"a": 8.361}, "sites": [["Fe", "16c", 0, 0, 0], ["Ge", "8b", 0.375, 0.375, 0.375], ["O", "32e", 0.2525, 0.2525, 0.2525]], "relaxed_in": "r²SCAN+D3", "starting_structure": "a measured one from the Crystallography Open Database", "before_relaxation": {"space_group": "Fd-3m", "origin_choice": 2, "cell": {"a": 8.413}, "sites": [["Fe", "16c", 0, 0, 0], ["Ge", "8b", 0.375, 0.375, 0.375], ["O", "32e", 0.2534, 0.2534, 0.2534]]}}, "measured": ["Measured at an unlisted temperature: a = 8.413 Å (Welch et al., Mineralogical Magazine, 2001; COD 9009520). The relaxed volume is 1.8% smaller. In the measured cell, the relaxed fractional coordinates put every atom within 0.02 Å of its measured place."], "notes_on_the_results": {"notes": ["Relaxed Fe₂GeO₄: space group Fd-3m, 14 atoms in the primitive cell, 10.44 Å³ per atom, 5.64 g/cm³", "Neighbours: Fe has 6 O at 2.11 Å [FeO₆ octahedron]. Ge has 4 O at 1.77 Å [GeO₄ tetrahedron]. O has 1 Ge at 1.77 Å and 3 Fe at 2.11 Å. The shortest Fe–Fe distance is 2.96 Å, Fe–Ge 3.47 Å and Ge–Ge 3.62 Å.", "Formation energy: −1.570 eV per atom, from ferromagnetic bcc Fe (space group Im-3m), Ge (space group Fd-3m) and O₂ molecules.", "D3's coefficients for Fe aren't steady in this crystal. As its lengths go from 85% to 102%, their change moves D3's energy by 19.6 meV per atom, by the program s-dftd3. In our tests of HSE06+D3, crystals in which it moved by over 8 meV per atom typically came out 2% larger in volume than in r²SCAN+rVV10, and others 3% smaller. So this cell and its energy may be false.", "Magnetism: ferromagnetic, with a net moment of 8.00 μB per formula unit (μ₀M = 1.276 T). The moments within atomic spheres, whose radii are about 0.4 of each atom's shortest bond and so grow with it, are Fe 3.47, O 0.13 μB.", "This is the lowest state found from six collinear starts. On the structure to which parallel spins first relaxed, rougher runs with fewer k-points give the states these energies in meV per Fe, by the share of Fe–Fe pairs that are opposed: parallel, 0; 1/4 at 2.96 Å and half at 5.12 Å, +2.5; 1/3 at 2.96 Å and 2/3 at 5.12 Å, +21; 2/3 at 2.96 Å and 1/3 at 5.12 Å, +27. With each relaxed and with the full k-points, the best other state lies 6.5 meV per Fe higher. The list leaves out further states, from +40 up.", "Parallel spins gain 7.1 meV per Fe by a distortion that changes the crystal's symmetry, to which an opposed order led, and the comparison allows for that.", "That distortion strains the crystal by up to 0.9% and shifts atoms by up to 0.01 Å, which is averaged out in the structure above.", "Band gap (r²SCAN+D3): none, as the valence and conduction bands overlap, by at least 0.13 eV. The density of states at the Fermi level, averaged over about 0.1 eV, is 0.27 per eV per atom. Its spin polarisation is 98%, in favour of the minority spin. It isn't a half-metal: the majority spin has a gap of 1.71 eV, but the Fermi level lies 0.10 eV above it."], "on_the_method": {"caveats": ["D3's coefficients for Fe aren't steady in this crystal. As its lengths go from 85% to 102%, their change moves D3's energy by 19.6 meV per atom, by the program s-dftd3. In our tests of HSE06+D3, crystals in which it moved by over 8 meV per atom typically came out 2% larger in volume than in r²SCAN+rVV10, and others 3% smaller. So this cell and its energy may be false.", "D3's coefficients change steeply with this crystal's size, which may have given it a false cell, energy, modulus or magnetic order."]}}, "run_times": {"this_calculation": ["r²SCAN+D3 single point, 9 runs (spin-polarised): from 9 s (14 atoms, 5×5×5 k-mesh, light settings) to 79 s (28 atoms, 64 k-points, light settings) on 4 vCPUs (Intel Xeon), summing to 5.4 min.", "r²SCAN+D3 single point, 3 runs (spin-polarised): from 10 s (14 atoms, 864 k-points) to 3.8 min (28 atoms, 432 k-points) on 16 vCPUs, summing to 4.8 min.", "r²SCAN+D3 relaxation, 2 runs (spin-polarised, 5 steps): 49 s (14 atoms, 7×7×7 k-mesh) and 83 s (28 atoms, 64 k-points) on 16 vCPUs (AMD EPYC).", "r²SCAN+D3 single point, 2 runs (light settings): 5 s (14 atoms, 5×5×5 k-mesh) and 39 s (28 atoms, 64 k-points, spin-polarised) on 4 vCPUs (Intel Xeon).", "r²SCAN+D3 single point (14 atoms, 700 k-points, spin-polarised): 46 s on 16 vCPUs (Intel Xeon).", "r²SCAN+D3 relaxation, 2 runs (28 atoms, spin-polarised): 43 s (338 k-points, 3 steps) and 87 s (196 k-points, 8 steps) on 16 vCPUs (AMD EPYC).", "r²SCAN+D3 single point with band energies, 3 runs (14 atoms, 700 k-points, spin-polarised): from 27 s (bands at 26 k-points) to 64 s (bands at 507 k-points) on 16 vCPUs, summing to 2.4 min.", "s-dftd3, D3 dispersion energies at several volumes (14 atoms): 1 s on 4 vCPUs (Intel Xeon).", "Together these used 3.7 vCPU-hours."]}}